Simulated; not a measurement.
{"formula": "K2Zn(H2P2O7)2·2H2O", "space_group": "P-1", "property": "point defect", "of": {"defect": "Mn on Zn's site"}, "method": {"name": "HSE06 supercell at one k-point, with the atoms held where r²SCAN left them after a search in PBEsol, and corrected for its size", "program": "VASP 6.6.1, with our DFT code for the band gap and the permittivities, and pydefect 0.10.1 for the correction", "known_error": "Twelve levels of V to Ni in five semiconductors, none an oxide or halide, lay 0.2 eV too near the valence band on average and up to 0.75."}, "notes": ["Charges from +3 to −1 were calculated, in a supercell of 93 atoms whose images lie 9.6 Å apart. There, at one mean-value k-point, away from Γ, VASP relaxed 31 defect structures with PBEsol, and then, with r²SCAN, the best at each charge that the defect held. A relaxation stops, often at its first step in the second functional, once it is predicted to gain under 4 meV more in the first or 8 meV in the second, and that gain is counted. One that runs out of steps may have up to 50 meV left. The size correction (after Kumagai and Oba) uses a static permittivity of 5.1 to 6.6 by axis.", "VASP then ran HSE06 on four of the defect's structures and on the perfect cell, with the atoms held. Those are the states that were stable in r²SCAN or might become so, with any other spin that lay lowest in PBEsol but that neither of the two could hold, and the hybrid hasn't tested any other charge. The valence-band top is the perfect cell's highest level, moved by r²SCAN's step from its k-point to the true top, and the gap of 7.1 eV is HSE06's by our DFT code.", "Only the nearest neighbours are listed, so longer bonds may be left out.", "The remaining notes are on the crystal's structure and ground state.", "The gap in r²SCAN is typically 20 to 30% too narrow, by our tests."], "caution": "Some of these results are doubtful; see the notes after them.", "values": {"host_band_gap_eV": 7.13, "stable_charges": [2, 1, 0], "further_charges_may_be_stable": true, "transition_levels": [{"charges": "+2/+1", "above_valence_band_eV": 0.97, "below_conduction_band_eV": 6.17}, {"charges": "+1/0", "above_valence_band_eV": 2.43, "below_conduction_band_eV": 4.7}]}, "structure": {"cell": {"a": 6.835, "b": 7.364, "c": 7.549, "alpha": 80.39, "beta": 72.46, "gamma": 82.96}, "sites": [["K", "2i", 0.3898, 0.7611, 0.2008], ["Zn", "1a", 0, 0, 0], ["H", "2i", 0.113, 0.3133, 0.7837], ["H", "2i", 0.1278, 0.1747, 0.642], ["H", "2i", 0.2508, 0.4529, 0.0315], ["H", "2i", 0.4477, 0.2259, 0.4266], ["P", "2i", 0.179, 0.2232, 0.2539], ["P", "2i", 0.2502, 0.6873, 0.7409], ["O", "2i", 0.0487, 0.2084, 0.7657], ["O", "2i", 0.0626, 0.7345, 0.6484], ["O", "2i", 0.2079, 0.1046, 0.1027], ["O", "2i", 0.2432, 0.8242, 0.8697], ["O", "2i", 0.2417, 0.488, 0.8317], ["O", "2i", 0.2661, 0.1433, 0.413], ["O", "2i", 0.2671, 0.4153, 0.1639], ["O", "2i", 0.4343, 0.7099, 0.5591]], "relaxed_in": "r²SCAN", "starting_structure": "a measured one from the Crystallography Open Database"}, "ground_state": {"method": "r²SCAN", "program": "our DFT code", "energy_above_hull_meV_per_atom": 0, "magnetic_order": "none"}, "notes_on_the_results": {"notes": ["As the Fermi level rises through the gap, the defect's charge goes from +2 to +1, then 0. (+2/+1) lies 0.97 eV above the valence-band top and 6.17 eV below the conduction-band bottom. (+1/0) lies 2.43 eV above the valence-band top and 4.70 eV below the conduction-band bottom. No negative state was found to be stable in the gap.", "Counting from the valence-band top, the study from r²SCAN's energies, in the same gap, has (+2/+1) at 1.62 eV; (+1/0) at 2.76 eV.", "At a charge of +2, with three unpaired electrons and 95% of the atoms' spin on one Mn, it has 6 O at 1.88 to 1.94 Å, where Zn had 6 O at 2.08 to 2.11 Å. At a charge of +1, with four unpaired electrons and 97% of the atoms' spin on one Mn, it has 6 O at 1.90 to 2.10 Å, where Zn had 6 O at 2.08 to 2.11 Å. At a charge of 0, with five unpaired electrons and 97% of the atoms' spin on one Mn, it has 6 O at 2.14 to 2.21 Å, where Zn had 6 O at 2.08 to 2.11 Å.", "At a charge of +3 the run of a structure that isn't among the stable ones in r²SCAN didn't finish soundly, and is left out.", "At a charge of +3 and −1 at least one starting structure didn't settle, or rearranged the whole cell, and is left out. Where Mn has a partly filled d or f shell, its levels are less sure, since its structures and spins come from semilocal functionals, and a hybrid too can misplace such a shell.", "HSE06 often makes so wide a gap too narrow, by a few tenths of an eV or, in the widest, by over 2 eV, so levels may lie further from one edge or both than is given, and one just inside the true gap may be missed."]}, "run_times": {"this_property": ["Our DFT code, r²SCAN single point (31 atoms, 36 k-points): 9 s on 16 vCPUs (AMD EPYC).", "Our DFT code, HSE06 single point with band energies (31 atoms, 3×3×3 k-mesh, bands at 1 k-point): 2.9 min on 16 vCPUs (AMD EPYC).", "Our DFT code, r²SCAN single point with band energies (31 atoms, 60 k-points, bands at 4 k-points): 11 s on 16 vCPUs (AMD EPYC).", "Our DFT code, r²SCAN DFPT Γ-point phonons, permittivity and Born charges with their ground state (31 atoms, 36 k-points, further k-points of its own for the field's response): 97 s on 16 vCPUs (AMD EPYC).", "pydefect, finite-size charge corrections, 30 runs: 2 to 4 s each on 4 vCPUs, summing to 78 s.", "Its runs, timed or not, include those on the perfect crystal, and the semilocal search for the defect's structures."]}}